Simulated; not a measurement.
{"formula": "C11H18N4O5SZn", "space_group": "P-1", "property": "relaxed structure and formation energy", "method": {"name": "r²SCAN+rVV10", "program": "dft", "known_error": "On molecular and organic crystals with hydrogen in our tests, none with a Hubbard U, it put 14 formation energies 0.1 eV per atom below their measured enthalpies, and made volumes 5% too small, on average. Its competing phases and elements may have used any of our builds. Put on one zero, their energies agreed within 0.13 meV per atom in nine of ten, but about one magnetic run in fifty ended in another state."}, "notes": ["The hull is built from a list of measured and predicted phases of these elements, in the same method. Most of those were relaxed by a learned potential and then loosely by DFT, which in a few left the potential's cell as it was.", "The formation energy leaves out zero-point energy, which matters with so much hydrogen, and in our tests those of compounds rich in N–H bonds lay 0.06 to 0.19 eV per atom below their measured enthalpies.", "An organic compound can lie far above the hull and still keep, since its bonds change only over high barriers.", "The groups are judged by their atoms' distances, and leave out bonds to metals.", "A label such as N1 counts that element's sites, in the structure's order.", "The formation energy is relative to N₂ molecules, H₂ molecules, hcp Zn, graphite, O₂ molecules and orthorhombic S₈.", "Our list of phases has no other structure of this formula, so none was compared.", "The gap in r²SCAN+rVV10 is typically 20 to 30% too narrow, by our tests."], "values": {"formation_energy_eV_per_atom": -0.401, "energy_above_hull_meV_per_atom": 166, "cohesive_energy_eV_per_atom": 4.53, "band_gap_eV": 4.53, "gap_is_direct": true, "least_direct_gap_eV": 4.53, "density_g_per_cm3": 1.77, "volume_Å3_per_atom": 9.02, "magnetic_order": "none", "covalent_groups_of_non_metals_per_formula_unit": {"C11H16N4": 1, "H2O": 1, "SO4": 1}, "dimensions_of_bonding": 1, "is_polar": false, "nearest_neighbours_Å": {"H–O": 0.98, "N–H": 1.03, "H–C": 1.09, "N–C": 1.34, "C–C": 1.4, "O–S": 1.45, "Zn–O": 1.95}, "neighbours": {"N1 and N2": "1 H at 1.03 Å, 1 C at 1.34 Å and 1 N at 1.35 Å (C–N–N 111 to 112°)", "N3 and N4": "1 C at 1.34 Å, 1 N at 1.35 Å (C–N–N 107°) and 1 Zn at 1.97 to 1.98 Å", "H1, H4, H6, H7, H9, H10, H11, H12, H13, H14, H15, H16, H17 and H18": "1 C at 1.09 to 1.10 Å", "H2": "1 O at 0.98 Å, facing 1 O at 1.71 Å (O–H···O 177°)", "H3 and H8": "1 N at 1.03 Å, facing 1 O at 1.79 to 1.81 Å (N–H···O 158 to 160°)", "H5": "1 O at 0.98 Å, facing 1 O at 1.80 Å (O–H···O 163°)", "Zn": "2 O at 1.95 and 1.96 Å and 2 N at 1.97 and 1.98 Å [ZnO₂N₂ tetrahedron, angles 98 to 132°]", "C1, C2, C8 and C9": "1 N at 1.34 Å and 2 C at 1.40 to 1.49 Å", "C3": "2 H at 1.09 and 1.10 Å (106° apart) and 2 C at 1.50 and 1.51 Å (C–C–C 115°)", "C4, C7, C10 and C11": "3 H at 1.09 to 1.10 Å and 1 C at 1.48 to 1.49 Å", "C5 and C6": "3 C at 1.40 to 1.51 Å", "O1": "2 H at 0.98 Å (104° apart)", "O2 and O5": "1 S at 1.45 to 1.48 Å", "O3 and O4": "1 S at 1.50 to 1.51 Å and 1 Zn at 1.95 to 1.96 Å (S–O–Zn 120 to 122°)", "S": "4 O at 1.45 to 1.51 Å"}, "lowest_mixture_of_other_formulas": [{"formula": "NH3·H2O", "space_group": "Pbca", "share_of_atoms": 0.35, "formation_energy_eV_per_atom": -0.675}, {"formula": "C", "share_of_atoms": 0.25}, {"formula": "(NH4)2CO3·H2O", "space_group": "Pnma", "share_of_atoms": 0.212, "formation_energy_eV_per_atom": -0.855, "structure_is_from": "OQMD"}, {"formula": "NH4CH2O2N", "space_group": "Ibam", "share_of_atoms": 0.138, "formation_energy_eV_per_atom": -0.731, "structure_is_from": "the Materials Project"}, {"formula": "ZnS", "space_group": "F-43m", "share_of_atoms": 0.05, "formation_energy_eV_per_atom": -0.973, "structure_is_from": "the Materials Project"}], "energy_above_that_mixture_meV_per_atom": 166}, "structure": {"cell": {"a": 8.747, "b": 9.82, "c": 10.079, "alpha": 79.1, "beta": 67.48, "gamma": 64.53}, "sites": [["N", "2i", 0.1099, 0.3948, 0.3486], ["N", "2i", 0.174, 0.8055, 0.8022], ["N", "2i", 0.2691, 0.3887, 0.3435], ["N", "2i", 0.3197, 0.8181, 0.8063], ["H", "2i", 0.0763, 0.1704, 0.772], ["H", "2i", 0.0606, 0.0912, 0.3932], ["H", "2i", 0.0675, 0.3083, 0.392], ["H", "2i", 0.0951, 0.3392, 0.0311], ["H", "2i", 0.1254, 0.8349, 0.49], ["H", "2i", 0.1173, 0.8333, 0.2381], ["H", "2i", 0.1537, 0.4943, 0.7977], ["H", "2i", 0.1534, 0.8105, 0.7071], ["H", "2i", 0.156, 0.1691, 0.1321], ["H", "2i", 0.2118, 0.1659, 0.9441], ["H", "2i", 0.2413, 0.4844, 0.6091], ["H", "2i", 0.2405, 0.32, 0.7167], ["H", "2i", 0.3935, 0.8525, 0.0958], ["H", "2i", 0.4075, 0.6677, 0.2679], ["H", "2i", 0.4408, 0.2938, 0.0222], ["H", "2i", 0.4565, 0.4912, 0.8419], ["H", "2i", 0.4975, 0.8966, 0.9147], ["H", "2i", 0.5005, 0.4878, 0.3452], ["Zn", "2i", 0.4688, 0.1987, 0.3669], ["C", "2i", 0.016, 0.5276, 0.2963], ["C", "2i", 0.0646, 0.7882, 0.9346], ["C", "2i", 0.0707, 0.7725, 0.1922], ["C", "2i", 0.1086, 0.2218, 0.042], ["C", "2i", 0.1202, 0.6135, 0.2535], ["C", "2i", 0.1447, 0.787, 0.0311], ["C", "2i", 0.1644, 0.4405, 0.7069], ["C", "2i", 0.278, 0.5208, 0.285], ["C", "2i", 0.3044, 0.8066, 0.9454], ["C", "2i", 0.4408, 0.5482, 0.2628], ["C", "2i", 0.4461, 0.8158, 0.986], ["O", "2i", 0.0466, 0.8137, 0.5834], ["O", "2i", 0.2461, 0.9268, 0.3439], ["O", "2i", 0.3341, 0.0703, 0.4496], ["O", "2i", 0.4308, 0.7989, 0.49], ["O", "2i", 0.4433, 0.0963, 0.7455], ["S", "2i", 0.3965, 0.9239, 0.38]], "relaxed_in": "r²SCAN+rVV10", "before_relaxation": {"source": "a measured one from the Crystallography Open Database", "space_group": "P-1", "cell": {"a": 8.841, "b": 10.039, "c": 10.212, "alpha": 77.68, "beta": 67.27, "gamma": 64.66}, "sites": [["N", "2i", 0.1169, 0.391, 0.3441], ["N", "2i", 0.1732, 0.8102, 0.8089], ["N", "2i", 0.2751, 0.3833, 0.3405], ["N", "2i", 0.3209, 0.8194, 0.8109], ["H", "2i", 0.047, 0.184, 0.775], ["H", "2i", 0.05, 0.103, 0.389], ["H", "2i", 0.083, 0.325, 0.378], ["H", "2i", 0.095, 0.314, 0.036], ["H", "2i", 0.102, 0.829, 0.523], ["H", "2i", 0.118, 0.817, 0.2309], ["H", "2i", 0.151, 0.48, 0.787], ["H", "2i", 0.154, 0.81, 0.734], ["H", "2i", 0.162, 0.151, 0.11], ["H", "2i", 0.186, 0.186, 0.944], ["H", "2i", 0.215, 0.488, 0.63], ["H", "2i", 0.222, 0.338, 0.71], ["H", "2i", 0.402, 0.832, 0.086], ["H", "2i", 0.419, 0.647, 0.275], ["H", "2i", 0.445, 0.285, 0.03], ["H", "2i", 0.47, 0.486, 0.817], ["H", "2i", 0.49, 0.887, 0.931], ["H", "2i", 0.5, 0.483, 0.342], ["Zn", "2i", 0.4718, 0.1935, 0.3642], ["C", "2i", 0.0239, 0.5235, 0.2949], ["C", "2i", 0.0665, 0.7917, 0.9408], ["C", "2i", 0.0791, 0.7663, 0.1952], ["C", "2i", 0.1076, 0.2153, 0.0359], ["C", "2i", 0.1266, 0.6082, 0.2551], ["C", "2i", 0.1488, 0.7856, 0.0348], ["C", "2i", 0.1564, 0.4433, 0.7074], ["C", "2i", 0.2822, 0.5152, 0.2867], ["C", "2i", 0.3071, 0.8045, 0.9485], ["C", "2i", 0.4418, 0.5436, 0.2699], ["C", "2i", 0.4507, 0.8111, 0.9868], ["O", "2i", 0.0392, 0.8182, 0.5949], ["O", "2i", 0.2494, 0.9204, 0.3477], ["O", "2i", 0.3394, 0.0657, 0.4392], ["O", "2i", 0.4302, 0.803, 0.495], ["O", "2i", 0.4434, 0.1029, 0.7436], ["S", "2i", 0.3983, 0.9204, 0.3796]]}}, "measured": ["Measured at 120 K: a = 8.841 Å, b = 10.039 Å, c = 10.212 Å, α = 77.68°, β = 67.27° and γ = 64.66° (Mondal et al., Crystal Growth & Design, 2009; COD 4509146). The relaxed volume is 4.3% smaller. In the measured cell, the relaxed fractional coordinates put every atom but H within 0.12 Å of its measured place, and every H within 0.33 Å. A measured place of H is often rough, above all where it was found with X-rays, which hardly see H and put it too near the atom that it is bonded to."], "notes_on_the_results": {"notes": ["DFT reaches this structure both by itself and after a learned potential has taken the relaxation's first steps. No distortion of lower symmetry was looked for, except any that an order of spins or orbitals brings, so the crystal may be unstable against one.", "Through its 2 N and 2 O, Zn shares corners with 2 S. Through its 4 O, S shares corners with 2 Zn. That count leaves out C.", "The strongest bonds, judged by their lengths, form chains and separate H₂O groups, and the shortest contact between those is H–O at 1.71 Å. Between atoms other than H it is O–O at 2.69 Å.", "No moments survive from a start with parallel spins.", "The band gap is direct, at the zone-boundary point k = (0.5, 0, 0.5). Here k is in the reciprocal axes of the conventional cell."]}, "run_times": {"relaxation_and_ground_state": ["The learned potential PET-MAD, first guess at the structure, which DFT may not use (80 atoms): 65 s on 4 vCPUs (AMD EPYC).", "r²SCAN+rVV10 single point, 2 runs (80 atoms, spin-polarised): 22 s (18 k-points) and 32 s (3×3×3 k-mesh) on 16 vCPUs (AMD EPYC).", "r²SCAN+rVV10 relaxation, 4 runs (80 atoms): from 22 s (3×3×3 k-mesh, 2 steps) to 83 s (18 k-points, 18 steps) on 16 vCPUs (AMD EPYC), summing to 3.3 min.", "r²SCAN+rVV10 single point with band energies, 3 runs (80 atoms, 3×3×3 k-mesh): from 27 s (bands at 24 k-points) to 38 s (bands at 68 k-points) on 16 vCPUs (AMD EPYC), summing to 1.7 min.", "Together these used 98 vCPU-minutes."]}}